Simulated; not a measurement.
{"material": "amorphous Ti₈₅Ba₁₀Zr₅ oxide", "nominal_atomic_percent": {"Ba": 3.45, "O": 65.52, "Ti": 29.31, "Zr": 1.72}, "how_its_cells_were_made": "The learned potential PET-MAD-S 1.6 cooled 6 melts of about 100 atoms (starting temperature 2900 to 3300 K) at 63 to 72 K/ps, with its pressure corrected to DFT's, to 45% of their starting temperature, and then to 300 K in a few ps. VASP, in r²SCAN+rVV10 without spin, then relaxed each glass's atoms and volume at 0 K. Springs kept the hot anions from pairing. So fast a quench leaves more disorder than a real glass has, and the composition may really crystallise or unmix.", "cell": "Number 3 of 6. One cell's values scatter about the glass's.", "atoms_in_the_cell": {"Ba": 3, "O": 65, "Ti": 29, "Zr": 2}, "structure": {"method": "A learned potential's quench, last relaxed in r²SCAN+rVV10 by our DFT code.", "cubic_cell_side_angstrom": 10.65, "positions_angstrom": {"Ba": [[9.1, 1.49, 3.99], [0.22, 5.94, 2.76], [3.88, 1.87, 9.01]], "O": [[5.87, 3.09, 7.41], [1.37, 7.62, 6.02], [9.83, 4.95, 10.61], [1.88, 8.94, 0.92], [3.55, 10.06, 3.12], [2.73, 0.4, 0.06], [4.14, 3.52, 5.42], [3.05, 2.16, 3.34], [1.5, 3.16, 0.71], [3.0, 7.42, 2.47], [0.71, 3.11, 8.41], [7.41, 2.51, 2.11], [7.92, 0.09, 0.69], [6.15, 7.6, 7.72], [3.98, 5.81, 6.85], [5.44, 1.33, 4.29], [5.54, 4.99, 3.09], [4.71, 9.95, 8.72], [7.13, 1.68, 9.52], [0.52, 5.76, 8.35], [1.32, 6.31, 0.37], [7.22, 9.93, 7.32], [9.28, 8.14, 6.97], [8.88, 9.44, 9.37], [6.35, 5.46, 6.26], [0.72, 0.69, 2.63], [10.53, 10.25, 0.35], [6.77, 8.34, 9.98], [0.39, 0.71, 9.13], [7.09, 4.98, 0.71], [5.25, 0.48, 1.13], [7.12, 8.16, 2.03], [1.02, 8.62, 3.59], [2.2, 10.56, 7.94], [7.29, 1.63, 6.13], [9.28, 5.31, 6.02], [7.5, 10.03, 4.47], [4.05, 4.36, 9.12], [5.33, 3.01, 0.39], [3.7, 8.1, 7.31], [2.63, 4.87, 3.55], [10.52, 10.36, 5.84], [8.38, 5.38, 3.2], [7.2, 3.72, 4.57], [3.54, 6.98, 9.41], [9.27, 9.5, 2.59], [2.74, 9.96, 5.36], [5.23, 9.13, 5.71], [4.58, 0.82, 6.45], [1.04, 8.21, 9.11], [0.62, 3.28, 3.54], [4.41, 8.58, 0.42], [3.98, 7.13, 4.61], [10.23, 2.75, 6.14], [9.39, 7.6, 4.38], [4.05, 5.72, 1.08], [1.54, 4.73, 6.2], [6.85, 7.28, 4.78], [8.7, 6.69, 9.07], [9.64, 7.71, 0.65], [6.29, 5.35, 9.13], [2.12, 1.83, 5.72], [9.12, 1.18, 7.97], [8.61, 3.9, 8.35], [9.57, 2.24, 0.07]], "Ti": [[3.77, 10.07, 1.22], [10.52, 4.3, 7.02], [7.81, 5.59, 5.05], [3.67, 9.89, 7.07], [3.59, 0.88, 4.62], [6.66, 1.52, 0.75], [5.15, 4.71, 10.6], [7.7, 2.31, 7.91], [7.1, 4.33, 2.47], [1.4, 9.97, 9.85], [7.92, 8.47, 3.64], [2.89, 7.22, 0.52], [7.9, 8.45, 8.16], [5.87, 2.76, 5.39], [0.15, 3.39, 10.16], [5.01, 8.26, 9.17], [2.77, 8.57, 4.07], [10.43, 8.51, 5.66], [9.23, 0.58, 9.83], [10.59, 6.88, 9.88], [3.96, 5.9, 3.08], [8.08, 8.82, 0.62], [5.25, 4.8, 7.71], [6.4, 10.54, 5.86], [2.37, 3.56, 4.97], [5.31, 7.23, 6.04], [0.32, 9.65, 2.06], [8.15, 5.14, 9.71], [1.51, 2.32, 2.37]], "Zr": [[0.51, 1.15, 7.1], [2.21, 6.6, 7.53]]}}, "density": {"method": "The volume that VASP's r²SCAN+rVV10 gave after the learned potential's quench.", "known_error": "It was 4% from the measured density (root mean square) in 45 oxide glasses and dense films.", "g_per_cm3": 4.15}, "thermal_conductivity": {"method": "Calculated by the harmonic theory of Allen and Feldman, in r²SCAN+rVV10 without spin, by our plane-wave PAW DFT code. That relaxed the cell's atoms again at its volume, to 0.003 eV/Å, and found its force constants by perturbation theory, at 500 eV and Γ. They were interpolated to 4×4×4 wavevectors, with the long-ranged forces of the Born charges. A mode's diffusivity sums its couplings to the others by the heat flux, and we gave that sum's delta function a Gaussian's standard deviation of 1.2 meV, which is four spacings of the lower half of the modes. The modes have Bose–Einstein statistics, and the structure is frozen at every temperature. Anharmonicity, the long free paths of sound waves, any electrons' heat and a film's interfaces are left out.", "known_error": "It usually reads low, and it failed its check on films. For about 55 bulk oxide glasses at room temperature, it gave a median 0.8 of the measured value, and 0.65 to 1.1 for eight in ten. About a quarter of those were measured as diffusivities, which we multiplied by our own heat capacities. For 19 oxide and nitride films the median was 0.8 too, but that range was 0.5 to 1.6, and it predicted the changes between one laboratory's films no better than assuming none. In–Zn and In–Ga–Zn oxides read 0.45 to 0.75, and no oxide of Hf or Zr could be checked. Other temperatures are nearly unchecked, and the cold values can be much lower still, as Si₃N₄'s was at 100 K.", "at_300_k_w_per_m_k": 1.05, "along_x_y_and_z_at_300_k_w_per_m_k": [1.03, 1.05, 1.06], "by_temperature_w_per_m_k": {"100 K": 0.486, "150 K": 0.7, "200 K": 0.856, "250 K": 0.968, "300 K": 1.05, "400 K": 1.15, "500 K": 1.21, "600 K": 1.25}}, "dielectric_response": {"method": "Perturbation theory in r²SCAN+rVV10 by our DFT code, on a shifted 2×2×2 mesh, with the ions' part from the harmonic modes at Γ. One soft mode can dominate that part in a cell.", "known_error": "These weren't themselves checked against measurements. In 356 oxide cells both constants were a median 2% above those of a method in VASP, whose static constant erred by about 25% against measured oxides. That one was 1.6 to 1.8 times too high for five of nine films with much La or Zr, and only 0.4 to 0.6 of the four highest measured constants, those of Nb₂O₅, SrTa₂O₆, LaLuO₃ and a bismuth borate.", "electronic_dielectric_constant": 5.12, "static_dielectric_constant": 28.7, "mean_born_charges_e": {"Ba": 2.93, "O": -2.6, "Ti": 5.13, "Zr": 5.61}}, "run_times": ["r²SCAN+rVV10 relaxation, perturbation theory with a field and Allen–Feldman sums in our DFT code (99 atoms): 560 s on 16 vCPUs (AMD EPYC)."]}